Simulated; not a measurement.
{"material": "amorphous SiO₂/largely crystalline HfO₂ with an oxide layer of 75% Gd and 25% Li", "family": "dipole layers between amorphous silica and largely crystalline hafnia", "design": {"dopant": "Gd", "codopant": "Li", "share": 25}, "added_cations_1e14_per_cm2": {"Gd": 5.44, "Li": 1.81}, "method": "Learned potentials made this structure. NEP89 quenched the two films, and PET-MAD relaxed them, and then, with every mass set to 25 u, melted the middle of the stack at 5000 K, held it at 3200 K for 4.5 ps, cooled it to 1400 K in 9 ps and then to 100 K, and relaxed it. r²SCAN in VASP at 420 eV (PAW, Γ point, dipole correction) then relaxed it for up to 12 steps, towards 0.12 eV/Å. Atoms tagged 0 stayed where the potentials put them, and those tagged 2 moved as one body. A threshold shift is the vacuum step of a blank, which is the same stack with a layer of HfO₂, less this stack's. The learned potential is poor for open 4f shells, so it melted Y in place of Gd, and only the DFT relaxation tells the two apart. There Gd is trivalent, with its 4f electrons held in the core, so their levels are left out of the gap. Our DFT code has no PAW file of Eu, Gd or Yb with 4f in the core, so VASP calculated these cells. The undoped ones are our DFT code's.", "check_against_measurements": "This method missed its check: for six elements, differences between mean shifts were 0.32 V off, where 0.25 was allowed and predicting no change gives 0.44. That supports a large change's direction, and not its size. The other quantities are unchecked. Measured with Gd alone, in other stacks: about −0.35 V from a cap of unknown dose, though +0.11 V without the gate's silicon overlayer (Caraveo-Frescas et al., Applied Physics Letters, 2012). No measured shift was compared for Li.", "limits": "There is no silicon channel, gate metal or fixed charge, and the layer was put at the interface by hand. The potentials have no explicit long-range electrostatics. PET-MAD's energies favour large dipoles more than r²SCAN's do, so it probably exaggerates differences between layers. The slab's free faces can set its gap. The melt's height is fixed by an assumed volume for each oxide, which the added thickness mostly repeats.", "note": "This is one small glass. Its step scatters from glass to glass by 0.6 to 1.2 V, depending on the layer, so only the mean of many is a prediction. A state's shares are of its weight inside VASP's PAW spheres, and another division would give other shares.", "zero_of_the_shifts": "The blank only adds HfO₂ to HfO₂, which should shift nothing, yet its vacuum step lies 0.26 ± 0.05 V from that of the stack with no layer, for an unknown cause. So the zero of these shifts is unsure by about that much, and those from the blank were mostly more negative than the measured ones.", "threshold_shift_of_all_cells_V": {"mean": -0.629, "standard_error": 0.085, "cells": 126, "mean_from_the_stack_with_no_layer": -0.366}, "r2SCAN": {"vacuum_step_hafnia_less_silica_eV": -0.75, "slab_gap_eV": 3.873, "highest_filled_state_shares": {"Si": 0.0, "O": 0.87, "Hf": 0.01, "Gd": 0.09, "Li": 0.02}, "lowest_empty_state_shares": {"Si": 0.0, "O": 0.18, "Hf": 0.77, "Gd": 0.05, "Li": 0.0}, "threshold_shift_V": -1.028, "largest_force_left_eV_per_angstrom": 0.888, "dopants": {"Gd": {"effective_coordination_number": 5.17, "oxygen_bond_angstrom": 2.297, "share_of_its_oxygens_on_Si": 0.52, "share_of_its_oxygens_on_Hf": 0.48}, "Li": {"effective_coordination_number": 3.48, "oxygen_bond_angstrom": 1.931, "share_of_its_oxygens_on_Si": 0.75, "share_of_its_oxygens_on_Hf": 0.38}}, "Si_O_Si_bridges": 42, "oxygens_on_one_Si": 13, "O_O_bonds": 0}, "structure_from_the_learned_potentials": {"cell_angstrom": [10.5, 10.5, 29.0], "elements": "Si O O Si O O O O O O O O O O Si O O O O Si O Si O Si O O O Si O O Si O Si Si O O O O O Si O O Si Si Si Si Si O O O O O O Si Si O O O Si Si Si Si O O O O O O Si Si O O O O O Hf O O Hf Hf O O O Hf Hf O Hf O Hf O O Hf O O O O O O O O O O Hf Hf O Hf O Hf Hf Hf O O Hf O O O O O O O O Hf O O O O O O Hf O O Hf O Hf Hf O Hf O Hf Hf Hf O O O O Gd O O Gd O Gd O Gd Li O O Gd O Li O Gd O", "tags": "011000001100101101111111010100100110011011101011111001101100001100000110122221121212221222111222221221211121111121112211121121211222111122212122111111111111111111", "positions_angstrom": [[5.218, 5.362, 8.048], [3.405, 8.326, 13.246], [8.32, 3.858, 9.325], [4.324, 3.213, 6.159], [1.137, 1.319, 5.975], [6.629, 0.207, 6.177], [0.399, 10.289, 8.129], [4.559, 6.758, 7.489], [0.464, 4.406, 9.635], [3.093, 7.372, 10.839], [2.836, 3.386, 5.517], [2.194, 7.564, 6.705], [1.13, 8.8, 10.02], [7.838, 1.337, 8.295], [0.999, 2.882, 9.301], [6.973, 5.752, 11.33], [4.456, 1.588, 6.288], [9.014, 9.225, 9.739], [4.545, 5.906, 12.304], [10.114, 0.106, 13.262], [5.139, 5.334, 9.658], [5.256, 10.496, 9.946], [3.854, 9.927, 10.766], [6.222, 2.112, 11.56], [0.028, 6.51, 5.556], [2.893, 1.976, 13.018], [10.154, 7.907, 7.71], [8.43, 6.304, 11.596], [5.563, 3.87, 5.283], [4.366, 4.037, 7.582], [1.564, 2.128, 12.112], [4.326, 9.26, 6.336], [7.028, 4.199, 5.985], [9.491, 4.971, 9.172], [8.17, 7.873, 11.843], [3.38, 8.829, 8.701], [7.637, 2.713, 6.193], [6.583, 9.72, 10.585], [5.249, 1.533, 10.402], [1.472, 2.885, 6.254], [1.934, 6.016, 12.759], [4.506, 0.14, 15.314], [5.731, 0.268, 16.312], [0.607, 7.782, 6.387], [3.225, 6.915, 12.403], [0.201, 0.11, 6.508], [8.132, 9.315, 11.12], [5.693, 3.63, 11.747], [0.673, 0.785, 12.178], [0.404, 9.46, 14.08], [6.188, 1.77, 16.69], [1.792, 2.91, 7.845], [9.182, 0.542, 6.196], [5.518, 5.153, 11.239], [8.491, 2.251, 9.488], [9.522, 5.233, 7.606], [7.765, 2.007, 10.929], [1.938, 2.41, 10.517], [10.381, 8.952, 8.942], [7.81, 1.194, 6.693], [5.103, 0.162, 6.729], [3.623, 8.076, 7.276], [10.103, 2.015, 9.379], [8.843, 10.225, 12.239], [5.194, 0.178, 8.337], [0.514, 9.245, 5.672], [6.644, 5.122, 7.28], [0.252, 3.848, 5.78], [9.777, 5.136, 6.019], [2.764, 8.763, 10.157], [0.731, 3.396, 12.715], [8.309, 4.967, 5.297], [8.981, 9.792, 17.892], [5.447, 8.486, 21.892], [5.448, 5.767, 21.708], [1.95, 7.022, 23.29], [1.949, 5.768, 21.708], [9.107, 1.977, 17.682], [9.077, 5.805, 19.645], [5.445, 1.766, 23.281], [7.217, 5.075, 20.057], [3.695, 0.473, 23.646], [3.74, 10.003, 20.027], [7.196, 9.604, 22.178], [0.197, 4.359, 22.196], [1.944, 3.241, 21.899], [3.887, 8.561, 18.463], [7.193, 2.913, 23.715], [8.944, 1.766, 23.284], [8.946, 3.244, 21.903], [0.163, 4.506, 20.088], [3.481, 3.527, 17.865], [0.127, 1.79, 19.853], [7.196, 8.168, 23.712], [1.94, 0.518, 21.695], [8.95, 5.772, 21.714], [8.943, 0.519, 21.695], [1.948, 8.488, 21.892], [1.952, 9.485, 18.176], [0.194, 2.913, 23.717], [5.445, 0.515, 21.694], [3.009, 6.193, 15.034], [3.696, 4.356, 22.188], [1.934, 0.622, 19.47], [8.712, 7.3, 18.347], [5.29, 5.709, 19.528], [3.698, 8.17, 23.711], [2.095, 5.799, 19.572], [7.359, 3.187, 17.414], [0.164, 3.144, 18.407], [5.764, 7.497, 18.617], [7.176, 1.953, 19.37], [5.447, 7.02, 23.291], [7.115, 7.035, 16.219], [3.498, 7.226, 19.919], [4.018, 1.9, 19.1], [7.193, 0.472, 23.651], [3.7, 5.725, 23.663], [7.223, 9.894, 20.01], [0.153, 9.835, 19.986], [7.059, 9.883, 16.011], [3.697, 9.604, 22.174], [5.709, 4.298, 18.009], [3.673, 4.456, 20.105], [7.198, 5.725, 23.668], [0.12, 4.533, 15.248], [8.948, 8.491, 21.9], [0.445, 7.0, 19.511], [8.863, 0.657, 19.469], [5.447, 3.24, 21.896], [0.205, 5.725, 23.671], [1.943, 1.766, 23.283], [9.07, 4.592, 18.017], [5.561, 0.785, 19.627], [7.214, 8.494, 17.534], [0.301, 7.563, 16.523], [0.198, 9.606, 22.176], [0.192, 0.471, 23.651], [8.95, 7.023, 23.296], [0.065, 8.525, 18.261], [7.196, 4.358, 22.193], [1.804, 1.994, 17.936], [3.694, 2.914, 23.712], [0.201, 8.169, 23.71], [9.506, 1.268, 14.258], [9.148, 5.942, 16.202], [9.186, 5.427, 12.701], [3.716, 5.72, 18.026], [2.009, 8.116, 15.09], [1.643, 4.504, 18.034], [4.753, 6.073, 16.169], [3.71, 3.781, 15.969], [4.163, 0.212, 13.217], [8.798, 0.476, 15.961], [6.021, 1.236, 12.872], [5.403, 10.055, 17.875], [9.284, 3.454, 13.948], [7.877, 4.042, 15.682], [0.544, 5.18, 11.856], [9.254, 6.221, 10.153], [2.156, 4.354, 14.391], [3.772, 8.1, 16.571]]}, "structure_after_r2SCAN": {"cell_angstrom": [10.5, 10.5, 29.0], "elements": "Si O O Si O O O O O O O O O O Si O O O O Si O Si O Si O O O Si O O Si O Si Si O O O O O Si O O Si Si Si Si Si O O O O O O Si Si O O O Si Si Si Si O O O O O O Si Si O O O O O Hf O O Hf Hf O O O Hf Hf O Hf O Hf O O Hf O O O O O O O O O O Hf Hf O Hf O Hf Hf Hf O O Hf O O O O O O O O Hf O O O O O O Hf O O Hf O Hf Hf O Hf O Hf Hf Hf O O O O Gd O O Gd O Gd O Gd Li O O Gd O Li O Gd O", "tags": "011000001100101101111111010100100110011011101011111001101100001100000110122221121212221222111222221221211121111121112211121121211222111122212122111111111111111111", "positions_angstrom": [[5.218, 5.362, 8.048], [3.011, 8.426, 12.83], [8.286, 3.87, 9.314], [4.324, 3.213, 6.159], [1.137, 1.319, 5.975], [6.629, 0.207, 6.177], [0.399, 10.289, 8.129], [4.559, 6.758, 7.489], [0.443, 4.391, 9.578], [3.119, 7.176, 10.749], [2.836, 3.386, 5.517], [2.194, 7.564, 6.705], [1.116, 8.738, 10.012], [7.838, 1.337, 8.295], [0.972, 2.874, 9.247], [6.988, 5.778, 11.48], [4.456, 1.588, 6.288], [8.938, 9.128, 9.61], [4.55, 5.908, 12.325], [10.134, 0.007, 13.024], [5.24, 5.401, 9.648], [5.201, 10.424, 9.921], [3.845, 9.832, 10.72], [6.192, 2.143, 11.54], [0.028, 6.51, 5.556], [2.727, 2.308, 12.892], [10.154, 7.907, 7.71], [8.426, 6.379, 11.73], [5.563, 3.87, 5.283], [4.366, 4.037, 7.582], [1.421, 2.162, 11.952], [4.326, 9.26, 6.336], [7.028, 4.199, 5.985], [9.465, 4.971, 9.172], [8.161, 7.954, 11.844], [3.38, 8.829, 8.701], [7.637, 2.713, 6.193], [6.56, 9.703, 10.525], [5.125, 1.421, 10.542], [1.472, 2.885, 6.254], [1.808, 5.702, 12.309], [4.209, 0.248, 14.911], [5.561, 0.338, 15.754], [0.607, 7.782, 6.387], [3.053, 6.76, 12.423], [0.201, 0.11, 6.508], [8.102, 9.316, 10.991], [5.683, 3.653, 11.614], [0.91, 0.624, 12.129], [0.204, 9.276, 13.835], [5.913, 1.805, 16.373], [1.792, 2.91, 7.845], [9.182, 0.542, 6.196], [5.524, 5.213, 11.237], [8.47, 2.264, 9.465], [9.522, 5.233, 7.606], [7.71, 2.023, 10.893], [1.939, 2.35, 10.408], [10.381, 8.952, 8.942], [7.81, 1.194, 6.693], [5.103, 0.162, 6.729], [3.623, 8.076, 7.276], [10.075, 2.013, 9.37], [8.921, 10.337, 11.912], [5.194, 0.178, 8.337], [0.514, 9.245, 5.672], [6.644, 5.122, 7.28], [0.252, 3.848, 5.78], [9.777, 5.136, 6.019], [2.766, 8.602, 10.177], [0.337, 3.287, 12.349], [8.309, 4.967, 5.297], [8.936, 9.846, 17.109], [5.386, 8.536, 21.047], [5.387, 5.817, 20.863], [1.889, 7.071, 22.445], [1.888, 5.818, 20.863], [8.906, 2.019, 16.871], [9.042, 5.823, 18.854], [5.384, 1.816, 22.436], [7.158, 5.078, 19.23], [3.634, 0.523, 22.801], [3.65, 9.995, 19.212], [7.135, 9.653, 21.333], [0.136, 4.408, 21.35], [1.883, 3.291, 21.054], [3.866, 8.506, 17.771], [7.132, 2.963, 22.87], [8.883, 1.816, 22.439], [8.886, 3.294, 21.058], [0.129, 4.525, 19.196], [3.487, 3.573, 17.179], [0.137, 1.838, 18.777], [7.135, 8.217, 22.867], [1.879, 0.567, 20.85], [8.89, 5.822, 20.869], [8.882, 0.569, 20.85], [1.888, 8.538, 21.046], [1.9, 9.449, 17.272], [0.134, 2.962, 22.872], [5.384, 0.565, 20.849], [2.998, 6.365, 14.173], [3.636, 4.406, 21.343], [1.933, 0.723, 18.554], [8.619, 7.416, 17.693], [5.214, 5.798, 18.784], [3.637, 8.219, 22.866], [2.021, 5.845, 18.768], [7.227, 3.295, 16.906], [0.129, 3.247, 17.27], [5.772, 7.577, 18.032], [7.148, 2.04, 18.757], [5.387, 7.069, 22.446], [7.039, 7.15, 15.554], [3.461, 7.207, 19.253], [3.834, 1.895, 18.45], [7.132, 0.521, 22.806], [3.639, 5.774, 22.818], [7.17, 9.961, 19.161], [0.106, 9.89, 19.171], [6.905, 10.028, 15.351], [3.637, 9.654, 21.329], [5.534, 4.33, 17.356], [3.584, 4.49, 19.262], [7.137, 5.774, 22.823], [-0.044, 4.004, 15.222], [8.887, 8.54, 21.055], [0.377, 7.038, 18.812], [8.855, 0.755, 18.663], [5.386, 3.29, 21.051], [0.144, 5.775, 22.826], [1.882, 1.816, 22.438], [8.912, 4.634, 17.256], [5.52, 0.855, 18.827], [7.123, 8.611, 16.883], [0.323, 7.348, 15.979], [0.138, 9.656, 21.331], [0.131, 0.521, 22.806], [8.889, 7.073, 22.451], [-0.034, 8.527, 17.582], [7.136, 4.408, 21.348], [1.839, 2.057, 16.966], [3.634, 2.963, 22.867], [0.141, 8.219, 22.865], [9.52, 1.147, 14.003], [8.995, 6.047, 15.37], [9.136, 5.678, 13.007], [3.673, 5.918, 17.243], [2.007, 8.332, 14.812], [1.684, 4.572, 17.2], [4.853, 6.094, 15.327], [3.801, 3.943, 15.292], [3.987, 0.444, 12.824], [8.657, 0.474, 15.542], [6.028, 1.394, 12.932], [5.326, 10.01, 17.235], [9.016, 3.212, 13.73], [7.485, 4.107, 15.107], [0.404, 5.077, 11.479], [9.291, 6.105, 10.324], [1.94, 4.309, 14.096], [4.006, 8.114, 15.866]]}, "run_times": ["melt and quench of 2 cells with the learned potential PET-MAD, 64 runs (162 atoms): 2,185 to 7,418 s each on 4 vCPUs (AMD EPYC, Intel Xeon).", "r²SCAN relaxation in VASP, 126 runs (162 atoms): 1,263 to 5,955 s each on 16 vCPUs (AMD EPYC, Intel Xeon).", "HSE06 single point in VASP, 4 runs (162 atoms): 1,555 to 2,656 s each on 16 vCPUs (AMD EPYC)."]}